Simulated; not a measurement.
{"formula": "BaAs2", "space_group": "Pc", "property": "Raman spectrum", "method": {"name": "harmonic modes at Γ, from force constants by displacements in r²SCAN+rVV10, and Born charges and Raman tensors by perturbation theory in r²SCAN, with Placzek's formula for a powder's areas at 532 nm and 300 K, off resonance", "program": "The DFT code, with our own scripts for the modes, their symmetries and their areas", "known_error": "In our tests on 40 insulators, half of 110 measured Raman lines were met within 1.4%, and nine in ten within 7%."}, "notes": ["Strongest means of largest area. Widths aren't calculated, and a narrow line may stand taller.", "Only a few kinds of bond are examined in naming a mode's motion, so it may also stretch others.", "Polar modes are given at their transverse frequencies, with only the Raman area that is scattered within about 15 cm⁻¹ of those. Their longitudinal and oblique waves scatter at other frequencies, and are left out of the lines, the total and the shares.", "Stability away from Γ wasn't calculated."], "caution": "Some of these results are doubtful; see the notes after them.", "structure": {"cell": {"a": 6.58, "b": 12.606, "c": 8.099, "beta": 127.96}, "sites": [["Ba", "2a", 0, 0.0771, 0], ["Ba", "2a", 0.2791, 0.2741, 0.5697], ["Ba", "2a", 0.5516, 0.4163, 0.2027], ["As", "2a", 0.1051, 0.4885, 0.2394], ["As", "2a", 0.4305, 0.0777, 0.9055], ["As", "2a", 0.5727, 0.1083, 0.4622], ["As", "2a", 0.7189, 0.155, 0.2526], ["As", "2a", 0.8529, 0.3439, 1.0026], ["As", "2a", 0.898, 0.3467, 0.7138]], "relaxed_in": "r²SCAN+rVV10", "starting_structure": "a measured one from the Crystallography Open Database"}, "values": {"lines_allowed_by_symmetry": 51, "strongest_line_cm-1": null, "strongest_line_percent_of_area": null, "strongest_line_efficiency_1e-9_per_cm_per_sr": null, "total_efficiency_1e-9_per_cm_per_sr": null, "lines": [{"frequency_cm-1": 30, "symmetry": "A′", "area_percent_of_strongest": null, "kinetic_energy_and_motion": "As 77%, Ba 23%"}, {"frequency_cm-1": 35, "symmetry": "A′", "area_percent_of_strongest": null, "kinetic_energy_and_motion": "As 54%, Ba 46%"}, {"frequency_cm-1": 41, "symmetry": "A″", "area_percent_of_strongest": null, "kinetic_energy_and_motion": "Ba 53%, As 47%"}, {"frequency_cm-1": 43, "symmetry": "A′", "area_percent_of_strongest": null, "kinetic_energy_and_motion": "Ba 63%, As 37%"}, {"frequency_cm-1": 50, "symmetry": "A″", "area_percent_of_strongest": null, "kinetic_energy_and_motion": "Ba 83%, As 17%"}, {"frequency_cm-1": 52, "symmetry": "A″", "area_percent_of_strongest": null, "kinetic_energy_and_motion": "Ba 69%, As 31%"}, {"frequency_cm-1": 53, "symmetry": "A′", "area_percent_of_strongest": null, "kinetic_energy_and_motion": "Ba 70%, As 30%"}, {"frequency_cm-1": 59, "symmetry": "A″", "area_percent_of_strongest": null, "kinetic_energy_and_motion": "Ba 63%, As 37%"}, {"frequency_cm-1": 59, "symmetry": "A′", "area_percent_of_strongest": null, "kinetic_energy_and_motion": "Ba 57%, As 43%"}, {"frequency_cm-1": 63, "symmetry": "A′", "area_percent_of_strongest": null, "kinetic_energy_and_motion": "Ba 55%, As 45%"}, {"frequency_cm-1": 64, "symmetry": "A″", "area_percent_of_strongest": null, "kinetic_energy_and_motion": "As 54%, Ba 46%"}, {"frequency_cm-1": 67, "symmetry": "A′", "area_percent_of_strongest": null, "kinetic_energy_and_motion": "As 58%, Ba 42%"}, {"frequency_cm-1": 68, "symmetry": "A″", "area_percent_of_strongest": null, "kinetic_energy_and_motion": "As 56%, Ba 44%"}, {"frequency_cm-1": 73, "symmetry": "A″", "area_percent_of_strongest": null, "kinetic_energy_and_motion": "Ba 65%, As 35%"}, {"frequency_cm-1": 75, "symmetry": "A″", "area_percent_of_strongest": null, "kinetic_energy_and_motion": "Ba 53%, As 47%"}, {"frequency_cm-1": 79, "symmetry": "A′", "area_percent_of_strongest": null, "kinetic_energy_and_motion": "Ba 54%, As 46%"}, {"frequency_cm-1": 81, "symmetry": "A″", "area_percent_of_strongest": null, "kinetic_energy_and_motion": "As 55%, Ba 45%"}, {"frequency_cm-1": 89, "symmetry": "A″", "area_percent_of_strongest": null, "kinetic_energy_and_motion": "Ba 62%, As 38%"}, {"frequency_cm-1": 89, "symmetry": "A′", "area_percent_of_strongest": null, "kinetic_energy_and_motion": "As 54%, Ba 46%"}, {"frequency_cm-1": 90, "symmetry": "A″", "area_percent_of_strongest": null, "kinetic_energy_and_motion": "As 87%"}, {"frequency_cm-1": 92, "symmetry": "A′", "area_percent_of_strongest": null, "kinetic_energy_and_motion": "Ba 58%, As 42%"}, {"frequency_cm-1": 95, "symmetry": "A″", "area_percent_of_strongest": null, "kinetic_energy_and_motion": "As 64%, Ba 36%"}, {"frequency_cm-1": 97, "symmetry": "A′", "area_percent_of_strongest": null, "kinetic_energy_and_motion": "Ba 57%, As 43%"}, {"frequency_cm-1": 100, "symmetry": "A″", "area_percent_of_strongest": null, "kinetic_energy_and_motion": "As 91%"}, {"frequency_cm-1": 103, "symmetry": "A′", "area_percent_of_strongest": null, "kinetic_energy_and_motion": "As 56%, Ba 44%"}, {"frequency_cm-1": 105, "symmetry": "A″", "area_percent_of_strongest": null, "kinetic_energy_and_motion": "As 66%, Ba 34%"}, {"frequency_cm-1": 105, "symmetry": "A′", "area_percent_of_strongest": null, "kinetic_energy_and_motion": "Ba 50%, As 50%"}, {"frequency_cm-1": 109, "symmetry": "A″", "area_percent_of_strongest": null, "kinetic_energy_and_motion": "As 59%, Ba 41%"}, {"frequency_cm-1": 115, "symmetry": "A′", "area_percent_of_strongest": null, "kinetic_energy_and_motion": "As 62%, Ba 38%"}, {"frequency_cm-1": 119, "symmetry": "A′", "area_percent_of_strongest": null, "kinetic_energy_and_motion": "As 83%, Ba 17%"}, {"frequency_cm-1": 119, "symmetry": "A″", "area_percent_of_strongest": null, "kinetic_energy_and_motion": "As 76%, Ba 24%"}, {"frequency_cm-1": 123, "symmetry": "A′", "area_percent_of_strongest": null, "kinetic_energy_and_motion": "As 80%, Ba 20%"}, {"frequency_cm-1": 128, "symmetry": "A′", "area_percent_of_strongest": null, "kinetic_energy_and_motion": "As 84%, Ba 16%"}, {"frequency_cm-1": 131, "symmetry": "A″", "area_percent_of_strongest": null, "kinetic_energy_and_motion": "As 76%, Ba 24%"}, {"frequency_cm-1": 132, "symmetry": "A″", "area_percent_of_strongest": null, "kinetic_energy_and_motion": "As 63%, Ba 37%"}, {"frequency_cm-1": 140, "symmetry": "A′", "area_percent_of_strongest": null, "kinetic_energy_and_motion": "As 71%, Ba 29%"}, {"frequency_cm-1": 141, "symmetry": "A″", "area_percent_of_strongest": null, "kinetic_energy_and_motion": "As 74%, Ba 26%"}, {"frequency_cm-1": 146, "symmetry": "A″", "area_percent_of_strongest": null, "kinetic_energy_and_motion": "As 80%, Ba 20%"}, {"frequency_cm-1": 154, "symmetry": "A′", "area_percent_of_strongest": null, "kinetic_energy_and_motion": "As 84%, Ba 16%"}, {"frequency_cm-1": 191, "symmetry": "A′", "area_percent_of_strongest": null, "kinetic_energy_and_motion": "As 100%; stretches As–As"}, {"frequency_cm-1": 195, "symmetry": "A″", "area_percent_of_strongest": null, "kinetic_energy_and_motion": "As 98%; stretches As–As"}, {"frequency_cm-1": 212, "symmetry": "A″", "area_percent_of_strongest": null, "kinetic_energy_and_motion": "As 99%; stretches As–As"}, {"frequency_cm-1": 216, "symmetry": "A′", "area_percent_of_strongest": null, "kinetic_energy_and_motion": "As 99%; stretches As–As"}, {"frequency_cm-1": 224, "symmetry": "A′", "area_percent_of_strongest": null, "kinetic_energy_and_motion": "As 99%; stretches As–As"}, {"frequency_cm-1": 227, "symmetry": "A″", "area_percent_of_strongest": null, "kinetic_energy_and_motion": "As 99%; stretches As–As"}, {"frequency_cm-1": 230, "symmetry": "A′", "area_percent_of_strongest": null, "kinetic_energy_and_motion": "As 99%; stretches As–As"}, {"frequency_cm-1": 231, "symmetry": "A″", "area_percent_of_strongest": null, "kinetic_energy_and_motion": "As 99%; stretches As–As"}, {"frequency_cm-1": 237, "symmetry": "A″", "area_percent_of_strongest": null, "kinetic_energy_and_motion": "As 99%; stretches As–As"}, {"frequency_cm-1": 241, "symmetry": "A′", "area_percent_of_strongest": null, "kinetic_energy_and_motion": "As 99%; stretches As–As"}, {"frequency_cm-1": 241, "symmetry": "A″", "area_percent_of_strongest": null, "kinetic_energy_and_motion": "As 99%; stretches As–As"}, {"frequency_cm-1": 246, "symmetry": "A′", "area_percent_of_strongest": null, "kinetic_energy_and_motion": "As 100%; stretches As–As"}], "optical_modes_by_where_symmetry_allows_them": {"Raman and infrared": "25A′ + 26A″"}, "mean_electronic_permittivity": 12.04}, "ground_state": {"method": "r²SCAN+rVV10", "program": "dft", "energy_above_hull_meV_per_atom": 0, "magnetic_order": "none"}, "notes_on_the_results": {"notes": ["In r²SCAN+rVV10 the least direct gap is only 0.56 eV, under our limit of 0.7 eV, below which a response of third order depends strongly on the gap, and may not be converged. So the lines' areas are unsettled, and nothing that rests on them counts as a value.", "Its lines under 50 cm⁻¹ aren't counted among the strongest, in the shares or in the efficiencies. They lie close to the laser's own line, and their areas go nearly as the inverse square of an unsure frequency. As calculated, and in percent of the strongest line above 50 cm⁻¹, those areas are 93 at 30, 185 at 35, 1 at 41, 6 at 43 and 2 at 50 cm⁻¹.", "By the unsettled areas, the line of largest area above 50 cm⁻¹, at 128 cm⁻¹ and of symmetry A′, has an efficiency of 22870 × 10⁻⁹ per cm and steradian, and 19% of the area of all the transverse lines above 50 cm⁻¹. Together, they have 117367 × 10⁻⁹ per cm and steradian.", "In the vibration at 128 cm⁻¹, with the largest move of an atom taken as 0.1 Å, the first-order changes of length include 0.00 to +0.02 Å for As–As (2.42 to 2.53 Å long, and changing most at 2.42) and −0.10 to +0.08 Å for Ba–As (3.25 to 3.76 Å long, and changing most at 3.50).", "For the three strongest lines above 50 cm⁻¹ by the unsettled areas, the sites with at least 15% of the kinetic energy are: As5 (35%), As3 (18%) and As1 (16%) in the A′ line at 128 cm⁻¹; As1 (47%) and As6 (36%) in the A′ line at 230 cm⁻¹; Ba3 (17%) in the A′ line at 103 cm⁻¹. An element's sites are numbered in the structure's order.", "With a least direct gap of only 0.56 eV in r²SCAN+rVV10, the Raman strengths are rough, and in our test a gap of 1.2 eV gave ZnO the wrong strongest line. They grow fast as a gap narrows, so any error in the gap shows in them, and a laser of 2.33 eV that is near the real gap, or above it, gives other strengths, by resonance.", "The remaining notes are on the crystal's structure and ground state.", "At its size, the gap in r²SCAN+rVV10 is typically 20 to 40% too narrow, by our tests, and can be under half the real one."]}, "run_times": {"this_property": ["r²SCAN+rVV10 finite-difference Γ-point phonons with their ground state (18 atoms, 80 k-points): 16 min on 16 vCPUs (AMD EPYC).", "r²SCAN DFPT permittivity and Born charges with their ground state (18 atoms, 80 k-points, 196-point k-mesh for the density and further k-points of its own for the field's response): 9.9 min on 16 vCPUs (AMD EPYC).", "r²SCAN DFPT Raman tensors and χ⁽²⁾ with their ground state (18 atoms, 24 k-points, 196-point k-mesh for the density and further k-points of its own for the field's response): 59 min on 16 vCPUs (AMD EPYC).", "Together these used 22 vCPU-hours."]}}